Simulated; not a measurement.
{"formula": "RbPbIO6", "space_group": "P6_322", "property": "dielectric response", "method": {"name": "r²SCAN perturbation theory, at 0 K", "program": "dft", "known_error": "In our tests of r²SCAN on salts of Pb or Bi, without spin–orbit coupling, the static permittivity was typically 17% from the measured one and up to 68% (12 crystals), and no electronic permittivity under 10 was compared with a measurement."}, "notes": ["The indices and the reflectance, at normal incidence, hold well below the gap and above the vibrations, and the polarisability is by Clausius and Mossotti's relation. A single permittivity is a mean over directions, and the single index and the reflectance follow from the mean electronic permittivity. The principal indices are listed lowest first, and the birefringence is their spread.", "Tensors have x along a and y in the plane of a and b, and a Born tensor is that of the atom at its site's listed position, with a row for each direction of the field.", "The listed frequencies are harmonic, at Γ and transverse, with each degenerate set given once. Stability away from Γ wasn't calculated.", "The static permittivity is for a cell that keeps its shape, so it leaves out any part from a piezoelectric strain.", "The remaining notes are on the crystal's structure and ground state.", "The gap in r²SCAN is typically 20 to 30% too narrow, by our tests."], "structure": {"cell": {"a": 5.469, "c": 12.496}, "sites": [["Rb", "2a", 0, 0, 0], ["Pb", "2c", "1/3", "2/3", 0.25], ["I", "2d", "1/3", "2/3", 0.75], ["O", "12i", 0.039, 0.3994, 0.8387]], "relaxed_in": "r²SCAN", "starting_structure": "a calculated one from the Materials Project"}, "values": {"static_permittivity": 7.99, "electronic_permittivity": 3.2, "ionic_permittivity": 4.79, "refractive_index": 1.79, "principal_refractive_indices": [1.546, 1.899, 1.899], "birefringence": 0.353, "reflectance_below_the_gap": 0.08, "electronic_polarisability_Å3_per_formula_unit": 16.4, "static_permittivity_tensor": [[9.67, 0, 0], [0, 9.67, 0], [0, 0, 4.63]], "electronic_permittivity_tensor": [[3.61, 0, 0], [0, 3.61, 0], [0, 0, 2.39]], "born_charges_e": [{"site": "Rb", "mean": 1.31, "tensor": [[1.12, 0, 0], [0, 1.12, 0], [0, 0, 1.69]]}, {"site": "Pb", "mean": 3.84, "tensor": [[4.83, 0, 0], [0, 4.83, 0], [0, 0, 1.86]]}, {"site": "I", "mean": 4.96, "tensor": [[6.21, 0, 0], [0, 6.21, 0], [0, 0, 2.47]]}, {"site": "O", "mean": -1.69, "tensor": [[-2.21, -0.76, 0.25], [-0.63, -1.85, 0.26], [-0.03, 0.26, -1.0]]}], "infrared_active_frequencies_cm-1": [73, 88, 100, 160, 218, 226, 313, 425, 496, 521, 573, 630, 633], "permittivity_that_each_adds": [0.65, 0.3, 0.31, 0.74, 0.0, 0.91, 0.49, 0.08, 0.99, 0.06, 0.0, 0.08, 0.17], "other_optical_frequencies_cm-1": [29, 48, 66, 94, 115, 160, 218, 226, 267, 269, 312, 426, 495, 534, 563, 564, 572, 634, 663, 673, 674], "highest_polar_longitudinal_frequency_cm-1": 686}, "ground_state": {"method": "r²SCAN", "program": "dft", "energy_above_hull_meV_per_atom": 33, "magnetic_order": "none"}, "notes_on_the_results": {"notes": ["Of the 4.79 that the ions add to the mean permittivity, 0.99 comes from the vibration at 496 cm⁻¹ (kinetic energy 88% O and 11% I), 0.91 from that at 226 cm⁻¹ (41% O, 39% Pb and 20% I) and 0.74 from that at 160 cm⁻¹ (91% O). The lowest vibration that adds 0.1 or more is at 73 cm⁻¹ (83% Rb), and adds 0.65. The polar vibrations' mean frequency, weighted by what each adds and taken over inverse squares, is 138 cm⁻¹.", "The lowest optical vibration's kinetic energy is 49% Pb, 29% I and 22% O, and the highest one's 100% O."]}, "run_times": {"this_property": ["r²SCAN DFPT Γ-point phonons, permittivity and Born charges with their ground state (18 atoms, 75 k-points, further k-points of its own for the field's response): 66 s on 16 vCPUs (AMD EPYC)."]}}